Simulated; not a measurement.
{"formula": "Tl2InCrCl6", "space_group": "R-3", "property": "orbital make-up of the electronic states", "method": {"name": "r²SCAN+U+rVV10 (U = 1 eV on Cr), with Löwdin's projections of the states", "program": "our DFT code", "known_error": "In our tests on eleven compounds of Cr to Ni, VASP's U, which acts on other orbitals than our DFT code's, gave the d states 1 to 9 points more of the valence edge, in one made the lowest empty state another band's, and moved the d states' centre up by up to 0.4 eV and the anion's p down by up to 0.6 in the five where those were compared, while another choice of orbitals often changes a share by 10 to 60% of itself."}, "notes": ["Our DFT code projects the states on free atoms' orbitals, made orthogonal by Löwdin's method, and our own script averages over energy, so counts and shares are approximate.", "A shell's centre is the mean energy of the middle 80% of its filled states, over all its element's atoms, and its marks are the means around their 10% and 90% points. Its count includes its share of the bonds, so a formally empty shell has one too.", "Energies are from the valence-band top, and states are counted down to −17 eV. A shell may have gaps between its marks, so its centre is a mean and needn't be a level. Weight in a distant band can pull a mark far out, and the centre too.", "The U lowers the filled states of the shell that it acts on and raises the empty ones, so these figures depend on its size.", "The shares of the highest filled and the lowest empty state are means over any states that are degenerate with them. Those within 0.3 eV can differ, since a flatter band nearby can outweigh that state.", "The rest of the states lies in shells that aren't named, such as most elements' outer s, or in no orbital, as between the atoms. Most metals' empty p shells aren't projected on, so their neighbours' counts and shares take in part of that weight.", "These states are calculated without spin–orbit coupling, which would split In 5p and Tl 6p.", "The remaining notes are on the crystal's structure and ground state.", "In our tests on five chlorides and bromides, the gap in r²SCAN with a U was up to 1.5 eV too narrow.", "r²SCAN+U+rVV10 can choose the wrong magnetic order, or give one to a crystal that really has none."], "structure": {"cell": {"a": 7.703, "c": 15.923}, "sites": [["Tl", "6c", 0, 0, 0.2503], ["In", "3a", 0, 0, 0], ["Cr", "3b", 0, 0, 0.5], ["Cl", "18f", 0.0515, 0.2725, 0.5854]], "relaxed_in": "r²SCAN+U+rVV10 (U = 1 eV on Cr)", "starting_structure": "a calculated one from the Alexandria database"}, "values": {"filled_shells": {"Tl 6s": {"electrons_per_atom": 1.9, "centre_eV": -3.91, "lower_mark_eV": -5.4, "upper_mark_eV": -1.4}, "Tl 6p": {"electrons_per_atom": 0.7, "centre_eV": null, "lower_mark_eV": null, "upper_mark_eV": -1.8}, "In 5s": {"electrons_per_atom": 1.8, "centre_eV": -2.1, "lower_mark_eV": -5.4, "upper_mark_eV": -0.1}, "In 5p": {"electrons_per_atom": 0.9, "centre_eV": null, "lower_mark_eV": null, "upper_mark_eV": -2.2}, "Cr 3d": {"electrons_per_atom": 4.5, "centre_eV": -2.94, "lower_mark_eV": -5.6, "upper_mark_eV": -1.2}, "Cl 3p": {"electrons_per_atom": 5.4, "centre_eV": -2.92, "lower_mark_eV": -4.8, "upper_mark_eV": -1.6}}, "shares_within_0.3_eV_of_the_valence_band_top_percent": {"In 5s": 48, "Cl 3p": 41, "Cr 3d": 5, "Tl 6p": 1, "Tl 6s": 1, "the rest": 4}, "shares_within_0.3_eV_of_the_conduction_band_bottom_percent": {"Cr 3d": 57, "Cl 3p": 27, "In 5p": 5, "In 5s": 3, "Tl 6p": 1, "the rest": 7}, "shares_of_the_highest_filled_state_percent": {"In 5s": 52, "Cl 3p": 45, "Tl 6p": 1, "the rest": 3}, "shares_of_the_lowest_empty_state_percent": {"Cr 3d": 61, "Cl 3p": 24, "In 5p": 6, "Tl 6p": 1, "the rest": 7}}, "ground_state": {"method": "r²SCAN+U+rVV10", "program": "our DFT code", "energy_above_hull_meV_per_atom": 49, "magnetic_order": "antiferromagnetic"}, "notes_on_the_results": {"notes": ["Part of Tl 6p lies far down, among the s bands, which pull its lower mark down to −15.3 eV, and can pull its centre too, which comes out at −5.23 eV, so neither is given as a value.", "Part of In 5p lies far down, among the s bands, which pull its lower mark down to −15.2 eV, and can pull its centre too, which comes out at −6.19 eV, so neither is given as a value."]}, "run_times": {"this_property": ["Our DFT code, r²SCAN+U+rVV10 single point with density of states (20 atoms, 48 k-points, 405-point k-mesh for the density of states, spin-polarised): 2.8 min on 16 vCPUs (Intel Xeon)."]}}